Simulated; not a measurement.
{"formula": "Ba2Pt4CuSn3", "space_group": "P-4m2", "property": "electric field gradients and quadrupole couplings", "method": {"name": "r²SCAN", "program": "dft", "known_error": "These runs use's own PAW data, which differ from the ground state's."}, "notes": ["The gradients are for atoms at rest. Vzz is the tensor's principal value of largest size. A coupling is the size of eQVzz/h, for the isotope's tabulated quadrupole moment Q (Stone, IAEA, INDC(NDS)-0833, 2021). A site's number counts its element's sites in the structure's order.", "Spin–orbit coupling is left out, which can move the gradients at and beside Pt and Sn. In our tests it moved some heavy elements' by next to nothing, and Bi's in Bi₂Se₃ by over half."], "caution": "Some of these results are doubtful; see the notes after them.", "structure": {"cell": {"a": 4.66, "c": 10.733}, "sites": [["Ba", "2g", 0, 0.5, 0.256], ["Pt", "1a", 0, 0, 0], ["Pt", "1b", 0.5, 0.5, 0], ["Pt", "2g", 0, 0.5, 0.6227], ["Cu", "1c", 0.5, 0.5, 0.5], ["Sn", "1d", 0, 0, 0.5], ["Sn", "2g", 0, 0.5, 0.8756]], "relaxed_in": "r²SCAN", "starting_structure": "a calculated one from the Alexandria database"}, "values": {"sites": {"Ba": {"Vzz_1e21_V_per_m2": -1.73, "asymmetry": 0.52, "isotope": "137Ba", "quadrupole_coupling_size_MHz": 9.9, "highest_NQR_line_MHz": 5.16}, "Pt1": {"Vzz_1e21_V_per_m2": 7.95, "asymmetry": 0.0, "Vzz_axis": "along c"}, "Pt2": {"Vzz_1e21_V_per_m2": 7.36, "asymmetry": 0.0, "Vzz_axis": "along c"}, "Pt3": {"Vzz_1e21_V_per_m2": 11.9, "asymmetry": 0.21, "Vzz_axis": "at right angles to c"}, "Cu": {"Vzz_1e21_V_per_m2": 1.21, "asymmetry": 0.0, "isotope": "63Cu", "quadrupole_coupling_size_MHz": 6.42, "highest_NQR_line_MHz": 3.21}, "Sn1": {"Vzz_1e21_V_per_m2": -8.45, "asymmetry": 0.0}, "Sn2": {"Vzz_1e21_V_per_m2": -2.43, "asymmetry": 0.3}}}, "ground_state": {"method": "r²SCAN", "program": "dft", "energy_above_hull_meV_per_atom": 63, "magnetic_order": "none"}, "notes_on_the_results": {"notes": ["At Pt2, a coarser mesh of k-points changes the gradient by 5%.", "By Löwdin's projections in the DFT code, Pt1's d orbitals hold 9.11 electrons, and dxy + dx²−y² − (dxz + dyz)/2 − dz² is −0.03, with z along the axis of Vzz; Pt2's d orbitals hold 9.12 electrons, and dxy + dx²−y² − (dxz + dyz)/2 − dz² is −0.03, with z along the axis of Vzz; Pt3's d orbitals hold 9.16 electrons, and dxy + dx²−y² − (dxz + dyz)/2 − dz² is −0.11, with z along the axis of Vzz. These counts move charge from anions to cations, so they compare only between sites with like neighbours, and to about 0.03 electron. A positive imbalance makes Vzz more positive, but uneven p orbitals, which aren't counted, often outweigh it.", "The gradient at Pt1, Pt2 and Pt3 is what is left of large parts that cancel.", "At Ba, Cu, Sn1 and Sn2, a coarser mesh of k-points may change the gradient by up to a quarter, or by 0.04 × 10²¹ V/m² where it is small.", "We haven't compared a gradient at Pt1, Pt2 and Pt3 with measurement, so the known error doesn't cover it."]}, "run_times": {"this_property": ["r²SCAN single point with electric field gradients (10 atoms, 1,690 k-points): 1.7 min on 4 vCPUs (Intel Xeon).", "r²SCAN single point with electric field gradients on a coarser k-mesh as a check (10 atoms, 784 k-points): 63 s on 4 vCPUs (Intel Xeon).", "r²SCAN single point (10 atoms, 384 k-points): 50 s on 4 vCPUs (AMD EPYC).", "Together these used 14 vCPU-minutes."]}}